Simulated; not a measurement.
{"formula": "CsRe(H3PO4)(HPO4)2", "space_group": "P-1", "property": "refractive index and optical absorption", "method": {"name": "r²SCAN by independent particles, moved to HSE06's gap, without excitons, local fields, phonons or spin–orbit coupling", "program": "dft", "known_error": "We have no test on magnets, and in our tests on 54 other crystals with direct gaps over 1.2 eV, it missed the refractive index measured below the gap by 3% on average."}, "notes": ["In a magnet one shift for all transitions is crude, and those within an ion's own shell, which colour many such crystals, are missing. If p, d or f levels of Re form a band edge, spin–orbit coupling mixes them, which can brighten a weak or forbidden transition, though not one that parity forbids, and can shrink the spread between polarisations.", "Spin–orbit coupling, which is left out, may change the gap and this spectrum.", "The onsets share the error of HSE06's gap. In our one test on a magnet of a 4d or 5d metal HSE06's gap was about 2 eV wider than the measured one, and in 44 magnetic insulators of 3d metals it missed by 0.7 eV on average.", "The remaining notes are on the crystal's structure and ground state.", "The magnetic orders were compared without spin–orbit coupling, which is strong on Re, and can change which is lowest.", "r²SCAN can choose the wrong magnetic order, or give one to a crystal that really has none."], "caution": "Some of these results are doubtful; see the notes after them.", "structure": {"cell": {"a": 8.675, "b": 8.668, "c": 8.818, "alpha": 116.86, "beta": 102.05, "gamma": 97.34}, "sites": [["Cs", "2i", 0.1541, 0.2617, 0.4301], ["Re", "2i", 0.0605, 0.5418, 0.1412], ["H", "2i", 0.2035, 0.9744, 0.9825], ["H", "2i", 0.301, 0.9729, 0.7346], ["H", "2i", 0.4303, 0.7391, 0.3204], ["H", "2i", 0.4339, 0.3041, 0.9391], ["H", "2i", 0.443, 0.701, 0.7773], ["P", "2i", 0.1748, 0.2283, 0.8898], ["P", "2i", 0.2628, 0.7433, 0.9987], ["P", "2i", 0.3734, 0.7436, 0.5461], ["O", "2i", 0.0323, 0.2417, 0.7608], ["O", "2i", 0.1221, 0.5996, 0.8296], ["O", "2i", 0.1648, 0.3345, 0.0824], ["O", "2i", 0.1738, 0.0362, 0.8384], ["O", "2i", 0.2006, 0.6379, 0.4353], ["O", "2i", 0.2175, 0.9273, 0.0686], ["O", "2i", 0.2654, 0.6966, 0.15], ["O", "2i", 0.3338, 0.3219, 0.875], ["O", "2i", 0.3857, 0.9437, 0.6705], ["O", "2i", 0.4227, 0.7504, 0.9587], ["O", "2i", 0.4584, 0.6625, 0.655], ["O", "2i", 0.5114, 0.2568, 0.5685]], "relaxed_in": "r²SCAN", "starting_structure": "a calculated one from the Open Quantum Materials Database"}, "values": {"refractive_index_at_long_wavelengths": 1.67, "electronic_permittivity": 2.78, "refractive_index_at_589_nm": 1.69, "refractive_index_at_589_nm_by_polarisation": {"at 26° from b": 1.61, "at 20° from a": 1.63, "at 27° from c": 1.83}, "birefringence_at_long_wavelengths": 0.186, "birefringence_at_589_nm": 0.223, "abbe_number": 29, "onset_of_direct_absorption_at_1_per_μm_eV": 3.34, "onset_above_band_gap_eV": 0.0, "onset_of_direct_absorption_at_10_per_μm_eV": 3.34, "direct_absorption_at_589_nm_per_μm": 0, "efficiency_of_an_ideal_solar_cell_0.5_μm_thick_by_direct_absorption_percent": 0.5}, "ground_state": {"method": "r²SCAN", "program": "dft", "energy_above_hull_meV_per_atom": 0, "magnetic_order": "antiferromagnetic"}, "notes_on_the_results": {"notes": ["Every transition is moved up by 1.35 eV, which makes the least direct gap 3.34 eV, as in HSE06. That is also its band gap.", "The transition across r²SCAN's least direct gap, at Γ, is weak: its Kane energy 2|p|²/m is 0.07 eV, as a mean over polarisations. The first transition at that point whose mean Kane energy is 1 eV or more lies 2.22 eV higher. But absorption is strong just above that gap, so the transition across the least direct gap doesn't describe the edge.", "Some polarisation reaches 1 per μm at 3.34 eV, but from 3.42 to 5.22 eV none does, and only at 5.74 eV do they all. The first polarisation lies at 27° from c and the last at 24° from b, 88° apart. In between, the strongest absorption falls back to 0.00 per μm, at 3.82 eV.", "Up to 10 eV, the mean ε₂, smoothed, has peaks of 6.1 at 5.6 eV, 0.51 at 6.6 eV, 2.4 at 8.2 eV and 1.7 at 9.1 eV.", "A weaker band lies below the main absorption, and the onset at 1 per μm may be either's.", "The remaining notes are on the crystal's structure and ground state.", "Without a U, the gap in r²SCAN of a compound with moments on an open d shell can be several times too narrow."]}, "run_times": {"this_property": ["HSE06 single point with band energies (44 atoms, 18 k-points, bands at 6 k-points, spin-polarised): 2.3 min on 32 vCPUs (AMD EPYC).", "r²SCAN single point with independent-particle optics, 2 runs (44 atoms, 96 k-points, spin-polarised): 3.0 min (1 k-point for the optics, 71 empty bands) and 80 min (134 empty bands) on 16 vCPUs (AMD EPYC).", "Together these used 23 vCPU-hours."]}}